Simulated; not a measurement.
{"formula": "Ba2PbF8", "space_group": "Cm", "property": "electric field gradients and quadrupole couplings", "method": {"name": "r²SCAN", "program": "dft", "known_error": "In our tests on 74 crystals, 83 quadrupole couplings of various elements lay typically 10% from the measured ones, and within 25% four times in five, though small ones can be far off."}, "notes": ["The gradients are for atoms at rest. Vzz is the tensor's principal value of largest size. A coupling is the size of eQVzz/h, for the isotope's tabulated quadrupole moment Q (Stone, IAEA, INDC(NDS)-0833, 2021). A site's number counts its element's sites in the structure's order.", "Spin–orbit coupling is left out, which can move the gradients at and beside Pb. In our tests it moved some heavy elements' by next to nothing, and Bi's in Bi₂Se₃ by over half.", "We haven't compared a gradient at Pb with measurement, so the known error doesn't cover it.", "The remaining notes are on the crystal's structure and ground state.", "The gap of a halide in r²SCAN is typically 25 to 35% too narrow, by our tests."], "caution": "The crystal's structure or ground state is in some doubt; see the notes after the results.", "structure": {"cell": {"a": 6.646, "b": 14.85, "c": 4.312, "beta": 126.15}, "sites": [["Ba", "4b", 0, 0.1702, 0], ["Pb", "2a", 0.4937, 0, 0.068], ["F", "2a", 0.1832, 0, 0.0963], ["F", "2a", 0.6331, 0, 0.6845], ["F", "4b", 0.0037, 0.2736, 0.495], ["F", "4b", 0.2741, 0.4034, 0.305], ["F", "4b", 0.2908, 0.1128, 0.7519]], "relaxed_in": "r²SCAN", "starting_structure": "a calculated one from the Alexandria database"}, "values": {"sites": {"Ba": {"Vzz_1e21_V_per_m2": -11.0, "asymmetry": 0.39, "Vzz_axis": "at 31° to its shortest bond (to F)", "isotope": "137Ba", "quadrupole_coupling_size_MHz": 63.0, "highest_NQR_line_MHz": 32.3}, "Pb": {"Vzz_1e21_V_per_m2": 27.1, "asymmetry": 0.04}, "F1": {"Vzz_1e21_V_per_m2": 11.9, "asymmetry": 0.31}, "F2": {"Vzz_1e21_V_per_m2": 11.8, "asymmetry": 0.14}, "F3": {"Vzz_1e21_V_per_m2": 1.79, "asymmetry": 0.63}, "F4": {"Vzz_1e21_V_per_m2": 13.5, "asymmetry": 0.14}, "F5": {"Vzz_1e21_V_per_m2": 14.3, "asymmetry": 0.22}}}, "ground_state": {"method": "r²SCAN", "program": "dft", "energy_above_hull_meV_per_atom": 45, "magnetic_order": "none"}, "notes_on_the_results": {"notes": ["The remaining notes are on the crystal's structure and ground state.", "The crystal lies 45 meV per atom above another structure of this formula, one built by analogy with a form of Ba₂ZrF₈, in space group Pnma."]}, "run_times": {"this_property": ["r²SCAN single point with electric field gradients (11 atoms, 240 k-points): 34 s on 4 vCPUs (Intel Xeon)."]}}